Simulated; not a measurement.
{"formula": "RbInS2", "space_group": "C2/c", "property": "relaxed structure and ground state", "method": {"name": "HSEsol", "program": "dft", "in_general": "The crystal is relaxed with density functional theory in a plane-wave PAW code, using HSEsol, a hybrid of PBEsol with a quarter of exact exchange at short range, with spin. DFT starts from a learned potential's guess (PET-MAD or PET-OMat) where that lies near the starting structure, and from the starting structure too where the guess goes far. A few collinear magnetic orders are tried wherever a moment survives, and the relaxation keeps the starting symmetry unless such an order lowers it. All this is at 0 K, for perfectly ordered crystals, without zero-point energy, spin–orbit coupling, a Hubbard U or long-range dispersion forces. Here r²SCAN relaxes each crystal first and searches its magnetic orders. HSEsol then relaxes it again on a coarser k-mesh, and its energy is corrected to the usual mesh by the change that r²SCAN shows between the two. In HSE06, where we tested it, that leaves an error of about 2 meV per atom in an insulator, and up to 20 in a metal. Where both functionals give a crystal no moments and a gap of over 0.15 eV, and r²SCAN shows that the coarser mesh displaces its structure, that is corrected in the same way.", "caveats": ["HSEsol keeps HSE06's screening length, which HSE06's authors chose partly by its agreement with 13 solids' measured band gaps, and this crystal may have been among them."]}, "values": {"volume_Å3_per_atom": 29.19, "density_g_per_cm3": 3.76, "formation_energy_eV_per_atom": -1.09, "band_gap_eV": 3.23, "least_direct_gap_eV": 3.23, "magnetic_order": "none"}, "structure": {"cell": {"a": 11.059, "b": 11.058, "c": 15.526, "beta": 100.3}, "sites": [["Rb", "8f", 0.0351, 0.1877, 0.3874], ["Rb", "8f", 0.2154, 0.4385, 0.1129], ["In", "8f", 0.1018, 0.1883, 0.6601], ["In", "8f", 0.1466, 0.4366, 0.8403], ["S", "4e", 0, 0.429, 0.25], ["S", "4e", 0, 0.9463, 0.25], ["S", "8f", 0.0462, 0.3129, 0.9377], ["S", "8f", 0.2038, 0.063, 0.564], ["S", "8f", 0.2412, 0.1879, 0.2494]], "relaxed_in": "HSEsol", "starting_structure": "a measured one from the Crystallography Open Database", "before_relaxation": {"space_group": "C2/c", "cell": {"a": 11.065, "b": 11.064, "c": 15.58, "beta": 100.24}, "sites": [["Rb", "8f", 0.0349, 0.1875, 0.3878], ["Rb", "8f", 0.2155, 0.4381, 0.1122], ["In", "8f", 0.1018, 0.1883, 0.6598], ["In", "8f", 0.1467, 0.4367, 0.8404], ["S", "4e", 0, 0.4285, 0.25], ["S", "4e", 0, 0.9464, 0.25], ["S", "8f", 0.0467, 0.3128, 0.938], ["S", "8f", 0.2034, 0.0625, 0.5638], ["S", "8f", 0.2412, 0.1878, 0.2498]]}}, "measured": ["Measured at an unlisted temperature: a = 11.065 Å, b = 11.064 Å, c = 15.580 Å and β = 100.24° (Huang et al., Journal of Solid State Chemistry 178, 2128, 2005; COD 1535651). The relaxed volume is 0.5% smaller. In the measured cell, the relaxed fractional coordinates put every atom within 0.02 Å of its measured place."], "notes_on_the_results": {"notes": ["Relaxed RbInS₂: space group C2/c, 32 atoms in the primitive cell, 29.19 Å³ per atom, 3.76 g/cm³", "Neighbours: Rb1 has 8 S (6 at 3.31 to 3.40 and 2 at 3.97 to 3.99 Å) and 2 Rb at 3.90 and 3.92 Å. Rb2 has 8 S (6 at 3.32 to 3.47 and 2 at 3.97 to 4.01 Å), 2 Rb at 3.90 and 3.92 Å and 2 In at 3.99 Å. In1 and In2 have 4 S at 2.45 Å [InS₄ tetrahedron, angles 106 to 112°]. S1, S2 and S5 have 2 In at 2.45 Å (105° apart) and 4 Rb at 3.39 to 3.47 Å. S3 and S4 have 2 In at 2.45 Å (105 to 107° apart) and 4 Rb (2 at 3.31 to 3.33 and 2 at 3.97 to 4.01 Å). The shortest In–In distance is 3.88 Å.", "Formation energy: −1.090 eV per atom, from bcc Rb (space group Im-3m), tetragonal In (space group I4/mmm) and orthorhombic S₈ (space group Fddd).", "Magnetism: no moments.", "r²SCAN had relaxed the crystal to 30.18 Å³ per atom.", "Band gap (HSEsol): 3.23 eV, direct, at Γ. On this structure r²SCAN's gap is 2.82 eV, and direct."]}, "run_times": {"this_calculation": ["The learned potential PET-MAD, first guess at the structure, which DFT may not use (32 atoms): 13 s on 4 vCPUs (AMD EPYC).", "r²SCAN single point, 3 runs (32 atoms): from 20 s (12 k-points, spin-polarised) to 23 s (48 k-points) on 16 vCPUs (Intel Xeon), summing to 64 s.", "r²SCAN single point (32 atoms, 9 k-points): 8 s on 4 vCPUs (AMD EPYC).", "r²SCAN relaxation (32 atoms, 12 k-points, 4 steps): 18 s on 16 vCPUs (Intel Xeon).", "HSEsol relaxation (32 atoms, 9 k-points, 5 steps): 8.7 min on 32 vCPUs (AMD EPYC).", "r²SCAN single point with band energies, 5 runs (32 atoms, 12 k-points): from 7 s (bands at 8 k-points) to 15 s (bands at 41 k-points) on 16 vCPUs, summing to 55 s.", "HSEsol single point with band energies (32 atoms, 9 k-points, bands at 1 k-point): 2.5 min on 32 vCPUs (Intel Xeon).", "Together these used 6.6 vCPU-hours."]}}